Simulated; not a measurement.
{"formula": "PtO2", "space_group": "Pnnm", "property": "point defect", "of": {"defect": "O vacancy"}, "method": {"name": "HSE06 supercell at one k-point, with the atoms held where r²SCAN left them after a search in PBEsol, and corrected for its size", "program": "VASP 6.6.1, with our DFT code for the band gap and the permittivities, and pydefect 0.10.1 for the correction", "known_error": "Seven anion vacancies' levels were 0.5 eV from measured ones on average."}, "notes": ["Charges from +2 to −2 were calculated, in a supercell of 78 atoms whose images lie 9.6 Å apart. There, at one mean-value k-point, away from Γ, VASP relaxed twelve defect structures with PBEsol, and then, with r²SCAN, the best at each charge that the defect held. A relaxation stops, often at its first step in the second functional, once it is predicted to gain under 4 meV more in the first or 8 meV in the second, and that gain is counted. One that runs out of steps may have up to 50 meV left. The size correction (after Kumagai and Oba) uses a static permittivity of 14.7 to 15.2 by axis.", "VASP then ran HSE06 on four of the defect's structures and on the perfect cell, with the atoms held. Those are the states that were stable in r²SCAN or might become so, and the hybrid hasn't tested any other charge. The valence-band top is the perfect cell's highest level, moved by r²SCAN's step from its k-point to the true top, and the gap of 2.0 eV is HSE06's by our DFT code. These values leave out spin–orbit coupling, which hardly changes the ground state's gap.", "This method has missed carriers that trap themselves on low-spin Co in its oxides, so it may miss one on Pt here, and a level near a band edge may in truth be deeper.", "Each charge's spin was chosen in PBEsol, at a k-point that splits degenerate levels, so a higher one may be the true one.", "The remaining notes are on the crystal's structure and ground state.", "The measured crystal that matches it was made under high pressure, and may be only metastable at normal pressure."], "caution": "Some of these results are doubtful; see the notes after them.", "values": {"host_band_gap_eV": 2.04, "stable_charges": [1, 0, -1], "further_charges_may_be_stable": true, "transition_levels": [{"charges": "+1/0", "above_valence_band_eV": 0.2, "below_conduction_band_eV": 1.84}, {"charges": "0/-1", "above_valence_band_eV": null, "below_conduction_band_eV": null}]}, "structure": {"cell": {"a": 4.53, "b": 4.51, "c": 3.147}, "sites": [["Pt", "2a", 0, 0, 0], ["O", "4g", 0.2621, 0.3578, 0]], "relaxed_in": "r²SCAN", "starting_structure": "a measured one from the Crystallography Open Database"}, "ground_state": {"method": "r²SCAN", "program": "our DFT code", "energy_above_hull_meV_per_atom": 0, "magnetic_order": "none"}, "notes_on_the_results": {"notes": ["A carrier that is widely spread in r²SCAN isn't shown to be localised in the hybrid. In so small a cell its exchange with itself and the size correction then make its level too deep, so that isn't settled.", "A charge of −2 isn't counted, since its last carriers may belong to the host, and stay near the defect only in so small a cell. But it may be a real state of the defect.", "As the Fermi level rises through the gap, the defect's charge seems to go from +1 to 0, then −1, then −2. (+1/0) lies 0.20 eV above the valence-band top and 1.84 eV below the conduction-band bottom. (0/−1) isn't settled, and came out 1.25 eV above the valence-band top and 0.79 eV below the conduction-band bottom. (−1/−2) isn't settled, and came out 1.70 eV above the valence-band top and 0.34 eV below the conduction-band bottom.", "Counting from the valence-band top, the study from r²SCAN's energies, in the same gap, has (+1/0) at 0.77 eV; (0/−1) at 1.83 eV. Not all of that study's levels are settled.", "At a charge of +1, with one unpaired electron and 55% of the atoms' spin on two Pt and one O, its 3 nearest Pt (at first 2.01 Å away) move about 0.05 Å inwards. At a charge of 0, its 3 nearest Pt (at first 2.01 Å away) move about 0.1 Å inwards. At a charge of −1, with one unpaired electron and 64% of the atoms' spin on three Pt, its 3 nearest Pt (at first 2.01 Å away) move about 0.1 Å inwards. At a charge of −2, with two unpaired electrons and 65% of the atoms' spin on three Pt, its 3 nearest Pt (at first 2.01 Å away) move about 0.15 Å inwards.", "At a charge of +1, HSE06 leaves a force of 0.8 eV/Å, net of any in the perfect cell, on an atom, so that state might gain up to some tenths of an eV by relaxing.", "The remaining notes are on the crystal's structure and ground state.", "In our tests on compounds of Rh, Ir, Pd, Pt or Au with oxygen or a halogen, so narrow a gap in r²SCAN was typically 45 to 65% narrower than HSE06's, which may itself be too wide."]}, "run_times": {"this_property": ["Our DFT code, r²SCAN single point (6 atoms, 175 k-points): 6 s on 4 vCPUs (AMD EPYC).", "Our DFT code, HSE06 single point with band energies (6 atoms, 250 k-points, bands at 10 k-points): 53 s on 16 vCPUs (AMD EPYC).", "Our DFT code, r²SCAN single point with band energies (6 atoms, 441 k-points, bands at 4 k-points): 6 s on 4 vCPUs (AMD EPYC).", "Our DFT code, r²SCAN DFPT Γ-point phonons, permittivity and Born charges with their ground state (6 atoms, 350 k-points, further k-points of its own for the field's response): 16 s on 16 vCPUs (AMD EPYC).", "pydefect, finite-size charge corrections, 16 runs: 2 to 3 s each on 4 vCPUs, summing to 39 s.", "Its runs, timed or not, include those on the perfect crystal, and the semilocal search for the defect's structures."]}}